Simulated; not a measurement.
{"property": "adsorption energy", "adsorbate": "SiI4", "adsorbate_name": "silicon tetraiodide", "adsorbate_formula": "I4Si", "surface": "bare Ru(0001)", "series": ["Adsorption of the compounds SiX4 on bare Ru(0001), changing the ligands", "Adsorption of the compounds MI4 on bare Ru(0001), changing the central atom M", "Adsorption of SiI4 on the close-packed faces of bare metals, changing the metal", "Adsorption of SiI4 on the metals, nitrides and oxides that meet in selective deposition, changing the surface", "Adsorption of SiI4 on Ru(0001), changing how the surface is ended"], "definition": "The energy of the slab with one adsorbate, less those of the relaxed clean slab and the free adsorbate, so that a negative one means binding. It has no zero-point, thermal or spin–orbit term.", "method": "Plane-wave PAW DFT, with a dipole correction and Gaussian smearing of 0.2 eV, extrapolated to none. r²SCAN+rVV10 relaxed the slabs at a cutoff of 570 eV with a shifted 2×2 mesh, and their energies are single points with a shifted 3×3 mesh. rev-vdW-DF2 and vdW-DF2 each relaxed the lowest structure and its references again, with no search of its own (so a looser form may be lower in it) and with the slab scaled to its own lattice, at 510 eV (570 for vdW-DF2). The free adsorbate is in a box, at Γ with 0.01 eV of smearing. The DFT code's cutoffs are the middle of a smooth edge, and its single points have its search for lower electronic states. The slab's runs have no spin.", "slab": "The slab was cut from the bulk crystal, with 4 atomic layers. The lowest 2 are held at the bulk's places. Its cell has 64 Ru, and one adsorbate on one side, which is 0.99 per nm².", "search": "The learned potential PET-MAD with D3 and another learned potential proposed poses from 208 starts and 48 further moves. DFT took a few steps in 8 trials, and went on to relax 3. The search was for the whole molecule, and didn't look for its reactions, whose products may lie much lower. Starts were put in contact, so a barrier may lie between the gas and a structure here.", "known_errors": "Against 21 measured energies of atoms, CH₃, CO and NO on late transition metals, most at a higher coverage than ours, r²SCAN+rVV10 failed our check. It missed them by 0.55 eV on average (23% of their mean), always binding too strongly, and changes between like cases by 0.14 eV (38%). The other methods' errors in the energies were 20% in rev-vdW-DF2, 8% in vdW-DF2 and 8% in RPBE. For CO and NO alone r²SCAN+rVV10's error was 51%, and it put CO on another site on 4 of 5 metals where it is measured on top. None of those adsorbates had Si. Against the RPA on its own structures, on Cu, Ru, Mo and TiN, r²SCAN+rVV10 bound molecules more strongly by 0.42 eV on average (44%, in 38 cases), and atoms and radicals by 0.45 eV (12%, in 17). rev-vdW-DF2 did so by 21% and 13%. In 70 random cases, two searches that were at least as thorough as this one differed by over 0.05 eV in five (by up to 1.2 eV, or about 50%), and in a sixth only one of them found a minimum with the molecule whole. So a lower structure is missed in a few per cent or more. In 25 cases, 1.3 to 2 times the area moved the energy by 0.02 eV on average (1%), and 0.19 at most. On ten metallic faces two more held layers moved CO's and O's energies by 0.06 eV on average (2%), and by 0.13 at most.", "outcome": "No start stayed whole when DFT relaxed it, even one that began with no bond to the surface, so there is no value for the whole adsorbate. The rest is for the lowest product of those starts or of the same at other sites, which needn't be the lowest that there is.", "energy_of_that_product_eV": {"r²SCAN+rVV10": -8.75, "rev-vdW-DF2": -8.15, "vdW-DF2": -5.9}, "agreement": "The 3 functionals agree on the sign. They span 2.85 eV, or 33% of r²SCAN+rVV10's value.", "in_r²SCAN+rVV10": {"geometry": {"about": "A bond here is a distance within 0.4 Å of the sum of two covalent radii, or 0.3 Å with H.", "binding": "It is split into Si (bonded to the surface's Ru) and 4 × I (bonded to the surface's Ru). Within the adsorbate 4 I–Si bonds opened.", "bonds_to_the_surface": {"adsorbate Si (which had bonds to 4 I) to surface Ru": {"ang": [2.3, 2.32, 2.58], "bond_index_ICOBI": [0.77, 0.73, 0.4]}, "adsorbate I (which had bonds to 1 Si) to surface Ru": {"ang": [2.68, 2.71, 2.71, 2.71, 2.72, 2.73, 2.73, 2.73, 2.75, 2.76, 2.76, 2.78], "bond_index_ICOBI": [0.33, 0.34, 0.33, 0.33, 0.33, 0.29, 0.32, 0.31, 0.31, 0.3, 0.31, 0.29]}}, "height_of_its_lowest_Si_over_the_outermost_Ru_ang": 1.78, "largest_move_in_the_slab_but_for_H_ang": {"Ru": 0.11}, "shortest_distance_to_its_periodic_images_ang": 3.97}, "rVV10's_term_within_the_whole_eV": -1.35, "bader_charges_e": {"net_on_the_adsorbate's_atoms": -0.28, "at_its_closest_bonds_before_and_after": {"adsorbate I (which had bonds to 1 Si)": [-0.51, -0.19], "adsorbate Si (which had bonds to 4 I)": [2.04, 0.55], "surface Ru": [-0.06, -0.29]}}, "dipole_of_the_free_adsorbate_debye": 0.02, "work_function_clean_and_covered_eV": [5.15, 4.3], "d_band_centre_of_the_clean_site_from_the_fermi_level_eV": {"Ru": -1.59}, "other_relaxed_structures": [{"binding": "It is split into ISi (bonded to the surface's Ru) and 3 × I (bonded to the surface's Ru). Within the adsorbate 3 I–Si bonds opened.", "energy_from_the_same_zero_eV": -7.81}], "structure": {"about": "In Å, from the slab's nearest atom, with z along the outward normal.", "cell_ang": [[10.788, 0.0, 0.0], [-5.394, 9.343, 0.0], [0.0, 0.0, 27.0]], "adsorbate": ["Si 1.07 1.00 1.77", "I -2.66 1.66 2.24", "I 4.27 0.77 2.26", "I 1.36 5.54 2.24", "I 0.08 -3.11 2.23"], "nearest_atoms_of_the_slab": ["Ru 0.00 0.00 0.00", "Ru 1.41 2.45 -0.01", "Ru 2.78 0.03 0.09", "Ru 5.45 0.03 -0.03", "Ru 0.06 -4.62 -0.02", "Ru 1.40 7.05 -0.01", "Ru 0.05 4.73 0.00", "Ru -3.97 2.39 -0.03", "Ru 1.42 -2.32 -0.01", "Ru -1.29 2.39 -0.01", "Ru -1.27 -2.27 -0.02", "Ru 2.73 4.70 0.00", "Ru -2.63 0.05 0.00", "Ru 4.11 2.38 0.00", "Ru -1.31 7.04 -0.04", "Ru 2.78 -4.60 -0.03", "Ru 1.41 0.82 -2.05"]}}, "as_the_other_functionals_relaxed_it": {"rev-vdW-DF2": {"lattice_longer_by_percent": 0.5, "bond_from_its_Si_to_Ru_ang": 2.32}, "vdW-DF2": {"lattice_longer_by_percent": 3.6, "bond_from_its_Si_to_Ru_ang": 2.35}}, "orbital_levels_from_the_vacuum_eV": {"about": "An empty level within 1.2 eV of the vacuum is left out.", "r²SCAN+rVV10": {"free_adsorbate": {"highest_filled": -6.88, "lowest_empty": -3.25}}}, "runs_below": "They are those on the slab with its adsorbate, and any that ran out of memory. The references' had like inputs, and are left out with their warnings. The first steps were stopped after six on purpose, which the DFT code can call a failure.", "run_times": ["relaxations with a learned potential, and not DFT (69 atoms): 26 s on one shared H100.", "search for poses with the learned potential PET-MAD-S 1.6.0 and D3 (69 atoms): 502 s on 16 vCPUs (Intel Xeon).", "r²SCAN+rVV10 first steps from several poses in the DFT code, 3 runs (69 atoms): 486 to 720 s each on 8 vCPUs (AMD EPYC, Intel Xeon).", "r²SCAN+rVV10 relaxation, 3 runs (69 atoms): 179 to 711 s each on 8 vCPUs (AMD EPYC).", "r²SCAN+rVV10 single point, 2 runs (69 atoms): 244 to 452 s each on 8 vCPUs (AMD EPYC).", "rev-vdW-DF2 relaxation (69 atoms): 105 s on 8 vCPUs (AMD EPYC).", "rev-vdW-DF2 single point (69 atoms): 160 s on 8 vCPUs (Intel Xeon).", "vdW-DF2 relaxation (69 atoms): 182 s on 8 vCPUs (AMD EPYC).", "vdW-DF2 single point (69 atoms): 178 s on 8 vCPUs (Intel Xeon)."]}